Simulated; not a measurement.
{"formula": "HfCoB3", "space_group": "Cmcm", "property": "electric field gradients and quadrupole couplings", "method": {"name": "r²SCAN", "program": "dft", "known_error": "In our tests on 74 crystals, 83 quadrupole couplings of various elements lay typically 10% from the measured ones, and within 25% four times in five, though small ones can be far off."}, "notes": ["The gradients are for atoms at rest. Vzz is the tensor's principal value of largest size. A coupling is the size of eQVzz/h, for the isotope's tabulated quadrupole moment Q (Stone, IAEA, INDC(NDS)-0833, 2021). A site's number counts its element's sites in the structure's order.", "Spin–orbit coupling is left out, which can move the gradients at and beside Hf. In our tests it moved some heavy elements' by next to nothing, and Bi's in Bi₂Se₃ by over half.", "The remaining notes are on the crystal's structure and ground state.", "r²SCAN puts the magnetic metals Cr, Fe and Co too low in energy beside many of their compounds, so one that has been made can seem unstable, most of all where that element is among its competing phases."], "caution": "Some of these results are doubtful; see the notes after them.", "structure": {"cell": {"a": 3.299, "b": 17.771, "c": 3.098}, "sites": [["Hf", "4c", 0, 0.0778, 0.25], ["Co", "4c", 0, 0.7939, 0.25], ["B", "4c", 0, 0.3683, 0.25], ["B", "4c", 0, 0.4745, 0.25], ["B", "4c", 0, 0.6826, 0.25]], "relaxed_in": "r²SCAN", "starting_structure": "a calculated one from the Alexandria database"}, "values": {"sites": {"Hf": {"Vzz_1e21_V_per_m2": -6.65, "asymmetry": 0.84, "isotope": "177Hf", "quadrupole_coupling_size_MHz": 542, "highest_NQR_line_MHz": 107}, "Co": {"Vzz_1e21_V_per_m2": 2.51, "asymmetry": 0.73, "isotope": "59Co", "quadrupole_coupling_size_MHz": 25.5, "highest_NQR_line_MHz": 5.16}, "B1": {"Vzz_1e21_V_per_m2": 0.45, "asymmetry": 0.35, "Vzz_axis": "along b (towards a neighbouring B)", "isotope": "11B", "quadrupole_coupling_size_MHz": 0.444, "highest_NQR_line_MHz": 0.227}, "B2": {"Vzz_1e21_V_per_m2": -0.24, "asymmetry": 0.86, "Vzz_axis": "along a", "isotope": "11B", "quadrupole_coupling_size_MHz": 0.232, "highest_NQR_line_MHz": 0.129}, "B3": {"Vzz_1e21_V_per_m2": -0.68, "asymmetry": 0.88, "Vzz_axis": "along b (towards a neighbouring Co)", "isotope": "11B", "quadrupole_coupling_size_MHz": 0.671, "highest_NQR_line_MHz": 0.376}}}, "ground_state": {"method": "r²SCAN", "program": "dft", "energy_above_hull_meV_per_atom": 94, "magnetic_order": "none"}, "notes_on_the_results": {"notes": ["By Löwdin's projections, B1's p orbital along the axis of Vzz holds 0.82 electrons, and the two across it 0.91 each on average; B2's p orbital along the axis of Vzz holds 0.94 electrons, and the two across it 0.84 each on average; B3's p orbital along the axis of Vzz holds 0.95 electrons, and the two across it 0.86 each on average. These counts move charge from anions to cations, so they compare only between sites with like neighbours, and to about 0.03 electron. In our tests an imbalance of under 0.2 electron followed the gradient poorly.", "At Hf and Co, a coarser mesh of k-points may change the gradient by up to a quarter, or by 0.04 × 10²¹ V/m² where it is small.", "Where the asymmetry is near 1, Vzz's sign and axis say little."]}, "run_times": {"this_property": ["r²SCAN single point with electric field gradients, 2 runs (10 atoms): 16 s (2,080 k-points) and 18 s (4,250 k-points) on 16 vCPUs (AMD EPYC).", "r²SCAN single point (10 atoms, 960 k-points): 34 s on 4 vCPUs (AMD EPYC).", "Together these used 11 vCPU-minutes."]}}